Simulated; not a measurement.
{"formula": "Cs3ZnH5", "space_group": "I4/mcm", "property": "orbital make-up of the electronic states", "method": {"name": "r²SCAN, with Löwdin's projections of the states", "program": "our DFT code", "known_error": "In our tests on 61 crystals, our DFT code and VASP agreed within 0.05 eV on a centre and 1 point on a share nine times in ten, but another choice of orbitals often changes a share by 10 to 60% of itself, and typically moves a centre by 0.1 eV, or by 0.3 for an early metal's d and 0.7 for a metal's p."}, "notes": ["Our DFT code projects the states on free atoms' orbitals, made orthogonal by Löwdin's method, and our own script averages over energy, so counts and shares are approximate.", "A shell's centre is the mean energy of the middle 80% of its filled states, over all its element's atoms, and its marks are the means around their 10% and 90% points. Its count includes its share of the bonds, so a formally empty shell has one too.", "In our tests against measurement (in arXiv:1505.05245 and arXiv:2007.11150), r²SCAN put the d states of Zn and Cd 1.6 to 3.2 eV too high.", "Energies are from the valence-band top, and states are counted down to −12 eV, or −17 for Cs 5p and Zn 3d. A shell may have gaps between its marks, so its centre is a mean and needn't be a level. Weight in a distant band can pull a mark far out, and the centre too.", "The shares of the highest filled and the lowest empty state are means over any states that are degenerate with them. Those within 0.3 eV can differ, since a flatter band nearby can outweigh that state.", "The empty d shell of Cs isn't projected on, so the other atoms' shares take in part of that weight.", "These states are calculated without spin–orbit coupling, which would split Cs 5p.", "The remaining notes are on the crystal's structure and ground state.", "The gap in r²SCAN is typically 20 to 30% too narrow, by our tests."], "caution": "Some of these results are doubtful; see the notes after them.", "structure": {"cell": {"a": 8.246, "c": 12.206}, "sites": [["Cs", "4a", 0, 0, 0.25], ["Cs", "8h", 0.1781, 0.6781, 0], ["Zn", "4b", 0, 0.5, 0.25], ["H", "4c", 0, 0, 0], ["H", "16l", 0.1149, 0.6149, 0.3297]], "relaxed_in": "r²SCAN", "starting_structure": "a calculated one from the Materials Project"}, "values": {"filled_shells": {"Cs 5p": {"electrons_per_atom": 6.0, "centre_eV": -8.59, "lower_mark_eV": -9.0, "upper_mark_eV": -8.2}, "Zn 3d": {"electrons_per_atom": 10.0, "centre_eV": -5.85, "lower_mark_eV": -6.1, "upper_mark_eV": -5.1}, "H 1s": {"electrons_per_atom": 1.6, "centre_eV": -1.9, "lower_mark_eV": -5.5, "upper_mark_eV": -0.7}}, "shares_within_0.3_eV_of_the_valence_band_top_percent": {"H 1s": 86, "the rest": 14}, "shares_within_0.3_eV_of_the_conduction_band_bottom_percent": {"H 1s": 2, "the rest": 98}, "shares_of_the_highest_filled_state_percent": {"H 1s": 91, "the rest": 9}, "shares_of_the_lowest_empty_state_percent": {"H 1s": 2, "the rest": 98}}, "ground_state": {"method": "r²SCAN", "program": "our DFT code", "energy_above_hull_meV_per_atom": 0, "magnetic_order": "none"}, "notes_on_the_results": {"notes": ["The highest energy at which Cs 5p holds most of the states is −8.16 eV, and the next band begins 2.10 eV above that.", "The rest of the states lies in shells that aren't named, such as most elements' outer s, or in no orbital, as between the atoms. At the conduction-band bottom it is so large that the named shells are a poor description. Most metals' empty p shells aren't projected on, so their neighbours' counts and shares take in part of that weight."]}, "run_times": {"this_property": ["Our DFT code, r²SCAN single point with density of states (18 atoms, 4×4×4 k-mesh, 9×9×9 k-mesh for the density of states): 20 s on 16 vCPUs (AMD EPYC)."]}}